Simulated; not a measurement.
{"material": "amorphous SiO₂/largely crystalline HfO₂ with an oxide layer of 75% Al and 25% Ba", "family": "dipole layers between amorphous silica and largely crystalline hafnia", "design": {"dopant": "Ba", "codopant": "Al", "share": 75}, "added_cations_1e14_per_cm2": {"Al": 5.44, "Ba": 1.81}, "method": "Learned potentials made this structure. NEP89 quenched the two films, and PET-MAD relaxed them, and then, with every mass set to 25 u, melted the middle of the stack at 5000 K, held it at 3200 K for 4.5 ps, cooled it to 1400 K in 9 ps and then to 100 K, and relaxed it. r²SCAN at 500 eV (PAW, Γ point, dipole correction) then relaxed it for up to 12 steps, towards 0.12 eV/Å. Atoms tagged 0 stayed where the potentials put them, and those tagged 2 moved as one body. The undoped stacks' and crystalline oxides' values were calculated beforehand in the DFT code, with the same PAW files. A threshold shift is the vacuum step of a blank, which is the same stack with a layer of HfO₂, less this stack's.", "check_against_measurements": "This method missed its check: for six elements, differences between mean shifts were 0.32 V off, where 0.25 was allowed and predicting no change gives 0.44. That supports a large change's direction, and not its size. The other quantities are unchecked. Measured with Al alone, in other stacks: +40 mV for each 10¹⁴/cm² (Suarez-Segovia et al., IEEE Electron Device Letters), and +0.12 V for 0.56 nm of its oxide (Zheng et al., IEEE Transactions on Electron Devices, 2022). No measured shift was compared for Ba.", "limits": "There is no silicon channel, gate metal or fixed charge, and the layer was put at the interface by hand. The potentials have no explicit long-range electrostatics. PET-MAD's energies favour large dipoles more than r²SCAN's do, so it probably exaggerates differences between layers. The slab's free faces can set its gap. The melt's height is fixed by an assumed volume for each oxide, which the added thickness mostly repeats.", "note": "This is one small glass. Its step scatters from glass to glass by 0.6 to 1.2 V, depending on the layer, so only the mean of many is a prediction. A state's shares are as the DFT code divides it among the atoms, and another division would give other shares.", "zero_of_the_shifts": "The blank only adds HfO₂ to HfO₂, which should shift nothing, yet its vacuum step lies 0.26 ± 0.05 V from that of the stack with no layer, for an unknown cause. So the zero of these shifts is unsure by about that much, and those from the blank were mostly more negative than the measured ones.", "threshold_shift_of_all_cells_V": {"mean": -0.43, "standard_error": 0.08, "cells": 127, "mean_from_the_stack_with_no_layer": -0.165}, "r2SCAN": {"vacuum_step_hafnia_less_silica_eV": -0.284, "slab_gap_eV": 4.312, "highest_filled_state_shares": {"O": 0.95, "Si": 0.0, "Hf": 0.05, "Al": 0.0, "Ba": 0.0}, "lowest_empty_state_shares": {"O": 0.66, "Si": 0.19, "Hf": 0.06, "Al": 0.04, "Ba": 0.04}, "threshold_shift_V": -1.236, "largest_force_left_eV_per_angstrom": 0.077, "dopants": {"Al": {"effective_coordination_number": 3.96, "oxygen_bond_angstrom": 1.761, "share_of_its_oxygens_on_Si": 0.52, "share_of_its_oxygens_on_Hf": 0.48}, "Ba": {"effective_coordination_number": 5.95, "oxygen_bond_angstrom": 2.746, "share_of_its_oxygens_on_Si": 0.43, "share_of_its_oxygens_on_Hf": 0.71}}, "Si_O_Si_bridges": 41, "oxygens_on_one_Si": 14, "O_O_bonds": 0}, "structure_from_the_learned_potentials": {"cell_angstrom": [10.5, 10.5, 29.0], "elements": "O Si O Si O O O Si O O Si Si O O Si Si O Si O Si O O O O O O Si O O Si Si O Si O O O O O O O O O Si O Si Si Si Si O O O O O O O O Si Si O O O O Si Si O O Si O O O O Si O O Hf O Hf O O O O O O O Hf Hf O Hf O O O O O O O O O O O Hf O Hf O O O Hf Hf O Hf O Hf O O O O Hf O O O O O Hf Hf Hf O Hf O Hf O O O O O Hf Hf O Hf Hf Hf O Hf O Hf O O Al O O Al Al O O O O O Al Ba Al O O Ba O Al", "tags": "1001101011100111000101100011100111001000000110010111100010001011001111101211211111111112221221112222222121112221222121212221111122212112222111221111111111111111111", "positions_angstrom": [[6.872, 9.822, 11.048], [8.084, 5.656, 6.729], [2.458, 1.23, 7.925], [0.713, 2.512, 13.163], [4.044, 6.425, 10.134], [4.621, 7.228, 5.634], [2.475, 3.196, 9.985], [8.967, 0.831, 7.314], [4.838, 6.567, 12.67], [6.124, 7.632, 10.349], [2.972, 3.518, 11.526], [7.81, 8.662, 6.931], [7.625, 8.585, 8.564], [8.537, 6.553, 10.797], [4.802, 7.319, 11.267], [6.474, 9.014, 9.582], [8.011, 5.58, 8.358], [2.859, 3.557, 5.896], [8.404, 7.239, 6.402], [8.753, 6.285, 12.375], [5.014, 1.647, 7.372], [8.057, 7.578, 13.0], [9.883, 2.804, 12.295], [6.356, 9.006, 6.299], [0.539, 3.223, 8.094], [4.599, 8.04, 8.098], [5.76, 2.308, 11.372], [9.098, 4.174, 10.263], [5.199, 0.98, 12.139], [5.016, 5.669, 6.048], [3.93, 6.607, 8.524], [8.966, 10.2, 13.128], [1.25, 7.38, 9.407], [2.705, 4.869, 12.338], [9.648, 1.973, 6.365], [4.716, 5.544, 7.626], [0.382, 0.341, 11.161], [10.43, 6.488, 9.082], [6.643, 5.344, 5.964], [5.637, 10.237, 8.887], [2.336, 6.854, 8.282], [2.965, 3.714, 7.508], [6.07, 1.26, 8.519], [7.293, 2.626, 11.782], [5.623, 9.94, 12.229], [10.417, 3.417, 6.575], [4.815, 8.59, 6.568], [0.1, 10.334, 12.708], [9.85, 0.458, 8.608], [9.281, 9.063, 10.618], [0.783, 8.96, 13.051], [2.129, 2.412, 12.383], [1.675, 7.236, 10.943], [3.967, 4.629, 5.301], [7.546, 1.38, 7.872], [0.984, 8.976, 9.173], [5.958, 0.994, 16.316], [3.644, 0.997, 6.783], [3.87, 9.921, 6.353], [9.304, 4.615, 6.344], [4.598, 3.371, 11.661], [1.226, 3.705, 5.593], [9.088, 5.683, 9.563], [8.601, 3.584, 11.71], [8.76, 9.914, 6.526], [3.258, 1.998, 5.537], [10.362, 9.971, 9.835], [4.463, 8.917, 11.723], [5.853, 2.193, 9.776], [8.144, 4.817, 12.691], [0.61, 0.982, 13.752], [2.073, 2.758, 8.46], [4.084, 5.748, 15.243], [3.239, 9.159, 21.877], [0.372, 5.399, 14.82], [8.463, 7.781, 19.898], [1.487, 8.045, 22.162], [5.004, 2.534, 19.946], [1.468, 10.466, 19.888], [3.422, 4.95, 17.969], [1.481, 2.562, 20.067], [8.183, 5.293, 19.838], [7.054, 2.928, 18.338], [1.477, 5.319, 19.688], [3.186, 1.15, 19.594], [3.298, 6.336, 19.603], [3.066, 10.127, 18.039], [10.238, 0.132, 23.265], [8.486, 4.23, 23.691], [4.985, 4.229, 23.699], [1.97, 6.711, 14.004], [8.489, 1.424, 23.64], [1.489, 9.484, 23.689], [1.57, 7.774, 20.065], [4.827, 7.848, 19.822], [1.436, 5.244, 16.515], [10.236, 9.159, 21.876], [8.486, 9.481, 23.691], [4.987, 6.672, 23.642], [3.238, 5.379, 23.267], [10.234, 1.382, 21.681], [3.239, 0.128, 23.268], [1.484, 6.673, 23.634], [6.588, 0.316, 17.724], [1.483, 1.425, 23.638], [10.339, 1.116, 19.425], [10.057, 6.269, 19.578], [10.255, 7.588, 18.05], [6.737, 0.13, 23.268], [3.24, 3.91, 21.876], [8.485, 2.794, 22.165], [8.698, 2.495, 20.056], [6.733, 3.91, 21.878], [3.239, 1.382, 21.685], [4.988, 9.48, 23.695], [1.425, 3.81, 18.306], [6.732, 6.633, 21.686], [10.318, 6.198, 12.798], [6.735, 9.161, 21.875], [0.327, 2.177, 17.814], [10.237, 6.632, 21.681], [8.486, 8.045, 22.165], [6.736, 5.378, 23.269], [1.456, 8.91, 18.472], [4.981, 5.248, 19.916], [8.659, 8.984, 17.996], [6.666, 8.07, 17.955], [5.017, 9.33, 18.115], [1.49, 4.231, 23.691], [3.238, 6.633, 21.684], [4.99, 1.423, 23.644], [6.286, 5.371, 17.759], [8.488, 6.67, 23.635], [5.105, 3.743, 18.23], [6.574, 6.522, 19.439], [10.238, 3.908, 21.876], [4.987, 8.042, 22.166], [1.489, 2.794, 22.164], [10.238, 5.379, 23.264], [9.96, 4.558, 18.362], [6.851, 1.285, 19.557], [4.862, 10.259, 16.146], [4.986, 2.792, 22.168], [6.736, 1.384, 21.684], [3.012, 7.484, 17.687], [7.812, 10.097, 14.624], [10.436, 10.085, 17.867], [8.483, 0.029, 19.408], [1.159, 7.354, 12.569], [8.218, 9.016, 11.99], [5.186, 2.397, 16.558], [6.481, 9.52, 13.507], [9.132, 5.725, 15.355], [0.786, 3.48, 14.428], [3.091, 2.47, 18.083], [3.029, 6.016, 16.602], [6.818, 6.609, 15.434], [8.451, 3.839, 18.902], [8.294, 9.103, 15.976], [7.112, 1.071, 15.207], [2.532, 1.183, 15.902], [5.044, 0.06, 19.669], [3.496, 5.864, 13.587]]}, "structure_after_r2SCAN": {"cell_angstrom": [10.5, 10.5, 29.0], "elements": "O Si O Si O O O Si O O Si Si O O Si Si O Si O Si O O O O O O Si O O Si Si O Si O O O O O O O O O Si O Si Si Si Si O O O O O O O O Si Si O O O O Si Si O O Si O O O O Si O O Hf O Hf O O O O O O O Hf Hf O Hf O O O O O O O O O O O Hf O Hf O O O Hf Hf O Hf O Hf O O O O Hf O O O O O Hf Hf Hf O Hf O Hf O O O O O Hf Hf O Hf Hf Hf O Hf O Hf O O Al O O Al Al O O O O O Al Ba Al O O Ba O Al", "tags": "1001101011100111000101100011100111001000000110010111100010001011001111101211211111111112221221112222222121112221222121212221111122212112222111221111111111111111111", "positions_angstrom": [[6.901, 9.877, 11.005], [8.084, 5.656, 6.729], [2.458, 1.23, 7.925], [0.723, 2.569, 13.138], [4.088, 6.429, 10.12], [4.621, 7.228, 5.634], [2.483, 3.203, 9.975], [8.967, 0.831, 7.314], [4.911, 6.602, 12.618], [6.153, 7.664, 10.333], [2.995, 3.562, 11.506], [7.81, 8.662, 6.931], [7.625, 8.585, 8.564], [8.52, 6.569, 10.767], [4.835, 7.358, 11.231], [6.497, 9.042, 9.581], [8.011, 5.58, 8.358], [2.859, 3.557, 5.896], [8.404, 7.239, 6.402], [8.793, 6.326, 12.339], [5.014, 1.647, 7.372], [8.127, 7.639, 12.946], [9.905, 2.819, 12.248], [6.356, 9.006, 6.299], [0.539, 3.223, 8.094], [4.599, 8.04, 8.098], [5.778, 2.351, 11.356], [9.116, 4.185, 10.24], [5.217, 1.019, 12.117], [5.016, 5.669, 6.048], [3.93, 6.607, 8.524], [9.01, 10.33, 13.01], [1.25, 7.386, 9.392], [2.735, 4.929, 12.289], [9.648, 1.973, 6.365], [4.716, 5.544, 7.626], [0.446, 0.388, 11.096], [10.43, 6.488, 9.082], [6.643, 5.344, 5.964], [5.637, 10.237, 8.887], [2.336, 6.854, 8.282], [2.965, 3.714, 7.508], [6.07, 1.26, 8.519], [7.308, 2.669, 11.752], [5.659, 9.986, 12.19], [10.417, 3.417, 6.575], [4.815, 8.59, 6.568], [0.143, 10.409, 12.645], [9.85, 0.458, 8.608], [9.301, 9.092, 10.605], [0.78, 9.011, 12.976], [2.162, 2.47, 12.386], [1.744, 7.266, 10.903], [3.967, 4.629, 5.301], [7.546, 1.38, 7.872], [0.984, 8.976, 9.173], [6.089, 1.313, 16.056], [3.644, 0.997, 6.783], [3.87, 9.921, 6.353], [9.304, 4.615, 6.344], [4.618, 3.413, 11.639], [1.226, 3.705, 5.593], [9.088, 5.69, 9.558], [8.622, 3.615, 11.695], [8.76, 9.914, 6.526], [3.258, 1.998, 5.537], [10.383, 9.987, 9.823], [4.499, 8.957, 11.694], [5.849, 2.207, 9.761], [8.196, 4.856, 12.667], [0.652, 1.034, 13.704], [2.073, 2.758, 8.46], [4.187, 5.87, 15.125], [3.381, 9.529, 21.614], [0.391, 5.509, 14.717], [8.616, 8.135, 19.653], [1.629, 8.415, 21.9], [5.134, 2.889, 19.682], [1.619, 10.814, 19.625], [3.526, 5.281, 17.784], [1.626, 2.897, 19.818], [8.308, 5.646, 19.564], [7.176, 3.292, 18.074], [1.598, 5.67, 19.472], [3.336, 1.484, 19.349], [3.417, 6.688, 19.366], [3.236, 10.464, 17.795], [10.38, 0.502, 23.002], [8.628, 4.599, 23.428], [5.127, 4.599, 23.436], [2.036, 6.812, 13.923], [8.631, 1.793, 23.377], [1.632, 9.853, 23.426], [1.724, 8.135, 19.807], [4.938, 8.21, 19.545], [1.544, 5.466, 16.334], [10.379, 9.529, 21.613], [8.628, 9.851, 23.428], [5.129, 7.042, 23.379], [3.381, 5.749, 23.004], [10.376, 1.752, 21.418], [3.381, 0.498, 23.005], [1.626, 7.043, 23.371], [6.719, 0.679, 17.469], [1.625, 1.795, 23.375], [10.471, 1.455, 19.178], [10.198, 6.606, 19.334], [10.411, 7.915, 17.807], [6.88, 0.5, 23.005], [3.382, 4.279, 21.614], [8.628, 3.164, 21.902], [8.838, 2.857, 19.784], [6.875, 4.28, 21.615], [3.381, 1.752, 21.422], [5.13, 9.85, 23.432], [1.552, 4.137, 18.107], [6.874, 7.003, 21.423], [10.374, 6.245, 12.693], [6.877, 9.531, 21.612], [0.468, 2.507, 17.573], [10.379, 7.001, 21.418], [8.628, 8.415, 21.902], [6.878, 5.748, 23.006], [1.602, 9.263, 18.218], [5.116, 5.6, 19.686], [8.813, 9.305, 17.807], [6.808, 8.414, 17.739], [5.176, 9.682, 17.89], [1.632, 4.601, 23.428], [3.38, 7.002, 21.421], [5.133, 1.793, 23.381], [6.38, 5.724, 17.522], [8.631, 7.04, 23.372], [5.225, 4.089, 17.985], [6.696, 6.862, 19.2], [10.38, 4.277, 21.613], [5.129, 8.412, 21.903], [1.631, 3.163, 21.901], [10.38, 5.749, 23.001], [10.1, 4.894, 18.13], [6.993, 1.651, 19.303], [5.023, 10.556, 15.874], [5.128, 3.162, 21.905], [6.878, 1.754, 21.421], [3.077, 7.795, 17.412], [7.897, 10.335, 14.492], [10.561, 10.422, 17.646], [8.604, 0.38, 19.173], [1.195, 7.421, 12.507], [8.242, 9.089, 11.976], [5.304, 2.705, 16.288], [6.581, 9.593, 13.434], [9.172, 5.905, 15.228], [0.788, 3.566, 14.374], [3.238, 2.807, 17.835], [3.097, 6.299, 16.403], [6.859, 6.914, 15.292], [8.58, 4.192, 18.634], [8.428, 9.363, 15.799], [7.23, 1.361, 14.926], [2.751, 1.558, 15.687], [5.208, 0.416, 19.434], [3.548, 5.936, 13.509]]}, "run_times": ["melt and quench of 2 cells with the learned potential PET-MAD, 64 runs (163 atoms): 2,420 to 5,878 s each on 4 vCPUs (AMD EPYC, Intel Xeon).", "r²SCAN relaxation, 127 runs (163 atoms): 106 to 1,000 s each on 16 vCPUs (AMD EPYC, Intel Xeon).", "HSE06 single point, 4 runs (163 atoms): 404 to 1,352 s each on 16 vCPUs (AMD EPYC, Intel Xeon)."]}